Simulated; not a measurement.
{"material": "amorphous Zr₈₁Co₁₉", "nominal_atomic_percent": {"Co": 19.0, "Zr": 81.0}, "how_its_cells_were_made": "The learned potential PET-OMat-S 1.0 cooled 6 melts of about 100 atoms (starting temperature 1800 to 2000 K) at 14 to 16 K/ps, with its pressure corrected to DFT's, to 45% of their starting temperature, and then to 300 K in a few ps. VASP, in r²SCAN at one k-point, with collinear spin from a ferromagnetic start, then relaxed each glass's atoms and volume at 0 K. So fast a quench leaves more disorder than a real glass has, and the composition may really crystallise or unmix.", "cell": "Number 4 of 5. One cell's values scatter about the glass's.", "atoms_in_the_cell": {"Co": 20, "Zr": 83}, "structure": {"method": "A learned potential's quench, relaxed in r²SCAN by VASP.", "cubic_cell_side_angstrom": 12.853, "positions_angstrom": {"Co": [[3.29, 1.01, 0.17], [8.8, 5.36, 11.13], [5.12, 11.81, 4.98], [11.91, 10.78, 4.76], [12.08, 7.1, 12.66], [6.49, 6.51, 8.28], [6.95, 4.93, 4.54], [12.29, 12.27, 8.36], [3.16, 6.58, 3.75], [2.72, 7.51, 12.31], [9.73, 0.31, 9.01], [11.22, 3.91, 8.38], [8.31, 5.58, 0.91], [7.56, 8.77, 3.79], [10.31, 7.25, 6.54], [11.64, 3.08, 4.18], [2.11, 5.76, 8.38], [8.75, 11.59, 12.79], [11.25, 2.8, 12.33], [3.12, 9.24, 10.28]], "Zr": [[4.24, 4.25, 4.49], [0.96, 6.89, 2.35], [2.32, 8.55, 7.84], [0.87, 11.18, 6.54], [3.04, 8.87, 2.03], [3.41, 8.89, 5.12], [0.83, 3.78, 9.37], [5.64, 7.08, 3.83], [3.91, 6.1, 1.37], [0.55, 10.76, 2.36], [0.29, 8.61, 4.83], [10.15, 0.52, 12.27], [9.69, 4.07, 5.93], [9.44, 2.73, 9.75], [4.97, 0.53, 2.74], [4.01, 6.56, 9.96], [12.8, 0.58, 4.67], [3.54, 3.73, 7.64], [5.6, 1.79, 12.26], [1.76, 1.07, 7.77], [4.68, 11.69, 10.54], [11.44, 1.75, 7.27], [6.02, 11.63, 0.35], [12.18, 1.25, 10.18], [4.69, 6.59, 6.74], [11.65, 5.9, 4.49], [7.84, 6.84, 6.07], [10.6, 11.12, 9.94], [9.63, 7.39, 12.78], [1.28, 5.54, 12.49], [5.45, 9.08, 8.84], [11.41, 5.07, 1.29], [2.83, 11.51, 4.09], [9.12, 5.57, 8.56], [10.93, 10.27, 12.78], [11.27, 8.55, 2.31], [7.28, 7.17, 10.58], [8.43, 10.06, 1.87], [7.66, 0.22, 10.7], [3.0, 11.38, 0.47], [11.3, 4.98, 10.96], [4.79, 8.92, 12.13], [0.29, 12.47, 12.54], [5.55, 10.16, 2.91], [0.85, 7.25, 10.08], [9.44, 3.55, 2.89], [2.43, 0.9, 10.66], [0.73, 3.45, 6.13], [9.86, 1.07, 4.57], [6.97, 2.26, 4.33], [10.6, 7.96, 10.21], [3.83, 11.43, 7.47], [6.33, 9.57, 5.9], [10.42, 11.77, 6.76], [8.7, 8.96, 8.14], [3.73, 3.13, 1.44], [7.84, 9.88, 11.21], [7.99, 0.68, 1.78], [6.55, 4.23, 2.14], [7.62, 11.99, 4.54], [2.92, 1.48, 5.0], [6.54, 4.01, 9.93], [11.65, 1.72, 1.83], [3.47, 3.67, 11.03], [6.76, 7.63, 0.99], [5.82, 5.06, 12.34], [1.21, 10.91, 9.67], [0.93, 2.67, 12.72], [11.86, 9.1, 7.66], [1.88, 6.1, 5.8], [8.84, 6.54, 3.21], [6.6, 4.07, 6.92], [8.68, 3.38, 12.62], [5.36, 1.01, 6.39], [12.22, 6.05, 7.69], [1.77, 0.94, 2.27], [5.23, 1.35, 9.03], [10.61, 11.74, 2.67], [7.13, 11.65, 8.03], [8.28, 1.47, 7.25], [1.0, 3.92, 3.01], [0.86, 9.05, 12.56], [9.76, 9.28, 5.01]]}}, "density": {"method": "The volume that VASP's r²SCAN gave after the learned potential's quench.", "known_error": "Against 31 measured amorphous metals it was 3% high on average, and its root-mean-square error in a change was 9%.", "g_per_cm3": 6.84}}